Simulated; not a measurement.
{"material": "amorphous Hf₀.₈Nb₀.₂O₁.₈N₀.₂ on 4H-SiC", "family": "amorphous insulators on GaN and silicon carbide", "design": {"channel": "4H-SiC", "host": "Hf", "guest": "Nb", "share": 0.2, "nitrogen": 0.1}, "what": "one periodic stack of amorphous Hf₀.₈Nb₀.₂O₁.₈N₀.₂ and 4H-SiC(0001), with two interfaces", "formula": "Hf24Nb6C120H24N8O63Si120", "method": "Quenched from the melt with the learned potential PET-MAD, and partly relaxed in r²SCAN with the channel's inner planes held. The barriers use this stack's line-up, HSE06 edges for the channel, and dielectric-dependent PBE0 edges for the vibrating glass. The channel is two mirrored halves, whose backs are capped with hydrogen and face each other across a gap.", "check_against_measurements": {"summary": "Barriers for holes were compared with 18 photoemission values from three groups, mostly of simple oxides on GaN. A change of insulator within one group's values was 0.63 eV off, against 1.03 eV for predicting no change, but among the metal oxides alone it was hardly better than predicting no change. Barriers for electrons failed the same check (1.6 eV off, no better than no change), and oxynitrides, the interface's own dipole and the other properties are unchecked.", "properties": {"barrier for holes": {"bar": "missed, with an error in a change of 0.63 eV, where 0.5 was allowed and predicting no change gives 1.03", "least_change_taken_as_resolved": "0.65 eV"}}, "failed": {"barrier for electrons": "an error in a change of 1.63 eV, against a bar of 0.50 and 1.60 for predicting no change"}}, "known_limit": "Against 12 measured cases on GaN and SiC, ten of this method's conduction edges were within about 0.8 eV, as often high as low. MgO's was about 3 eV too low, and that of an oxide of Al and Ti 1.5 eV too high. So a change in the barrier for electrons between insulators was no better than predicting none.", "caveats": ["By our own rule, a cell is partly crystallised if its cations' strongest Bragg peak is over half a perfect crystal's. Glassy ones have 0.15 to 0.4 of it, and some lie between.", "The hybrid's gaps of these glasses can miss those of real films by about 2 eV either way. Silica's is 9.9 eV against a measured 8.9 (Afanas'ev and Stesmans, 2000), and MgO's barriers on GaN are 2.3 eV for holes and 0.1 for electrons, against a measured 1.2 and 2.8 (Supardan and colleagues, 2019)."], "against_photoemission": "This very pair wasn't compared. In the check's HfO₂ on 4H-SiC, the insulator's conduction edge over the channel's valence edge is 0.23 eV above one group's measured value, and the barrier for holes is 0.57 eV above one group's measured value. Nitrogen moves the valence edge, and this design may miss by another amount.", "quench_ps": 13.8, "partly_crystallised": false, "strongest_bragg_peak_of_the_cations": 0.356, "barriers_ev": {"electrons": 0.196, "holes": 1.57}, "r2scan_gap_at_one_k_point_ev": 2.024, "largest_force_left_ev_angstrom": 0.253, "structure_from_learned_potential": {"lattice_angstrom": [[9.228, 5.328, 0.0], [-9.228, 5.328, 0.0], [0.0, 0.0, 43.695]], "sites_fractional": [["Si", 0.9998, 0.4995, 0.6262], ["Si", 0.1678, 0.8326, 0.6273], ["Si", 0.0011, 0.0009, 0.6283], ["Si", 0.1672, 0.3354, 0.6269], ["Si", 0.3374, 0.6669, 0.6276], ["Si", 0.3354, 0.1685, 0.6269], ["Si", 0.5047, 0.5026, 0.6239], ["Si", 0.6695, 0.8349, 0.6284], ["Si", 0.5001, 0.0009, 0.6285], ["Si", 0.6681, 0.3356, 0.6257], ["Si", 0.8364, 0.6662, 0.627], ["Si", 0.8373, 0.1714, 0.629], ["C", 0.1692, 0.6668, 0.6134], ["C", 0.3337, 0.0006, 0.6134], ["C", 0.1677, 0.1679, 0.6136], ["C", 0.3345, 0.5001, 0.6123], ["C", 0.5029, 0.8354, 0.6138], ["C", 0.5, 0.3328, 0.6116], ["C", 0.6721, 0.6711, 0.6121], ["C", 0.8347, 0.0026, 0.6143], ["C", 0.6683, 0.1667, 0.614], ["C", 0.8355, 0.5011, 0.6118], ["C", 0.0022, 0.8346, 0.6132], ["C", 0.0015, 0.3345, 0.6125], ["Si", 0.1672, 0.6668, 0.5697], ["Si", 0.3332, 1.0, 0.5698], ["Si", 0.1667, 0.1667, 0.5698], ["Si", 0.3329, 0.4999, 0.5693], ["Si", 0.5007, 0.8339, 0.5701], ["Si", 0.4996, 0.3327, 0.5689], ["Si", 0.6681, 0.6681, 0.5692], ["Si", 0.8332, 0.0004, 0.5703], ["Si", 0.6671, 0.1662, 0.5701], ["Si", 0.8338, 0.5004, 0.5691], ["Si", 0.0003, 0.8336, 0.5698], ["Si", 0.9999, 0.3332, 0.5695], ["C", 0.1667, 0.5, 0.5553], ["C", 0.3333, 0.8333, 0.5553], ["C", 0.1667, 1.0, 0.5553], ["C", 0.3333, 0.3333, 0.5553], ["C", 0.5, 0.6667, 0.5553], ["C", 0.5, 0.1667, 0.5553], ["C", 0.6667, 0.5, 0.5553], ["C", 0.8333, 0.8333, 0.5553], ["C", 0.6667, 1.0, 0.5553], ["C", 0.8333, 0.3333, 0.5553], ["C", 0.0, 0.6667, 0.5553], ["C", 0.0, 0.1667, 0.5553], ["Si", 0.1667, 0.5, 0.5119], ["Si", 0.3333, 0.8333, 0.5119], ["Si", 0.1667, 1.0, 0.5119], ["Si", 0.3333, 0.3333, 0.5119], ["Si", 0.5, 0.6667, 0.5119], ["Si", 0.5, 0.1667, 0.5119], ["Si", 0.6667, 0.5, 0.5119], ["Si", 0.8333, 0.8333, 0.5119], ["Si", 0.6667, 1.0, 0.5119], ["Si", 0.8333, 0.3333, 0.5119], ["Si", 0.0, 0.6667, 0.5119], ["Si", 0.0, 0.1667, 0.5119], ["C", 0.1667, 0.6667, 0.4975], ["C", 0.3333, 0.0, 0.4975], ["C", 0.1667, 0.1667, 0.4975], ["C", 0.3333, 0.5, 0.4975], ["C", 0.5, 0.8333, 0.4975], ["C", 0.5, 0.3333, 0.4975], ["C", 0.6667, 0.6667, 0.4975], ["C", 0.8333, 0.0, 0.4975], ["C", 0.6667, 0.1667, 0.4975], ["C", 0.8333, 0.5, 0.4975], ["C", 0.0, 0.8333, 0.4975], ["C", 0.0, 0.3333, 0.4975], ["Si", 0.1667, 0.6667, 0.4543], ["Si", 0.3333, 0.0, 0.4543], ["Si", 0.1667, 0.1667, 0.4543], ["Si", 0.3333, 0.5, 0.4543], ["Si", 0.5, 0.8333, 0.4543], ["Si", 0.5, 0.3333, 0.4543], ["Si", 0.6667, 0.6667, 0.4543], ["Si", 0.8333, 0.0, 0.4543], ["Si", 0.6667, 0.1667, 0.4543], ["Si", 0.8333, 0.5, 0.4543], ["Si", 0.0, 0.8333, 0.4543], ["Si", 0.0, 0.3333, 0.4543], ["C", 1.0, 0.5, 0.44], ["C", 0.1667, 0.8333, 0.44], ["C", 0.0, 0.0, 0.44], ["C", 0.1667, 0.3333, 0.44], ["C", 0.3333, 0.6667, 0.44], ["C", 0.3333, 0.1667, 0.44], ["C", 0.5, 0.5, 0.44], ["C", 0.6667, 0.8333, 0.44], ["C", 0.5, 1.0, 0.44], ["C", 0.6667, 0.3333, 0.44], ["C", 0.8333, 0.6667, 0.44], ["C", 0.8333, 0.1667, 0.44], ["Si", 1.0, 0.5, 0.3967], ["Si", 0.1667, 0.8333, 0.3967], ["Si", 0.0, 0.0, 0.3967], ["Si", 0.1667, 0.3333, 0.3967], ["Si", 0.3333, 0.6667, 0.3967], ["Si", 0.3333, 0.1667, 0.3967], ["Si", 0.5, 0.5, 0.3967], ["Si", 0.6667, 0.8333, 0.3967], ["Si", 0.5, 1.0, 0.3967], ["Si", 0.6667, 0.3333, 0.3967], ["Si", 0.8333, 0.6667, 0.3967], ["Si", 0.8333, 0.1667, 0.3967], ["C", 0.1667, 0.6667, 0.3822], ["C", 0.3333, 0.0, 0.3822], ["C", 0.1667, 0.1667, 0.3822], ["C", 0.3333, 0.5, 0.3822], ["C", 0.5, 0.8333, 0.3822], ["C", 0.5, 0.3333, 0.3822], ["C", 0.6667, 0.6667, 0.3822], ["C", 0.8333, 0.0, 0.3822], ["C", 0.6667, 0.1667, 0.3822], ["C", 0.8333, 0.5, 0.3822], ["C", 0.0, 0.8333, 0.3822], ["C", 0.0, 0.3333, 0.3822], ["H", 0.1667, 0.6667, 0.3578], ["H", 0.3333, 0.0, 0.3578], ["H", 0.1667, 0.1667, 0.3578], ["H", 0.3333, 0.5, 0.3578], ["H", 0.5, 0.8333, 0.3578], ["H", 0.5, 0.3333, 0.3578], ["H", 0.6667, 0.6667, 0.3578], ["H", 0.8333, 0.0, 0.3578], ["H", 0.6667, 0.1667, 0.3578], ["H", 0.8333, 0.5, 0.3578], ["H", 0.0, 0.8333, 0.3578], ["H", 0.0, 0.3333, 0.3578], ["Si", 0.9945, 0.502, 0.0001], ["Si", 0.1643, 0.8365, 0.9994], ["Si", 0.993, 0.0012, 0.9984], ["Si", 0.1634, 0.3349, 0.9999], ["Si", 0.3304, 0.6672, 0.0005], ["Si", 0.3301, 0.1668, 0.9984], ["Si", 0.4968, 0.5041, 0.9987], ["Si", 0.6676, 0.8401, 0.9996], ["Si", 0.4939, 0.002, 0.9995], ["Si", 0.6622, 0.3344, 0.0], ["Si", 0.8304, 0.6678, 0.9989], ["Si", 0.8315, 0.171, 0.0005], ["C", 0.1642, 0.6686, 0.0138], ["C", 0.33, 0.002, 0.0142], ["C", 0.1636, 0.1669, 0.0129], ["C", 0.3307, 0.5018, 0.0145], ["C", 0.4976, 0.8356, 0.0135], ["C", 0.4952, 0.3352, 0.0132], ["C", 0.6645, 0.6705, 0.0132], ["C", 0.8308, 0.0035, 0.0149], ["C", 0.6619, 0.1668, 0.0139], ["C", 0.8295, 0.501, 0.0147], ["C", 0.9975, 0.8357, 0.0132], ["C", 0.9982, 0.337, 0.0143], ["Si", 0.1661, 0.6669, 0.0574], ["Si", 0.3328, 0.0006, 0.0575], ["Si", 0.1663, 0.1664, 0.0569], ["Si", 0.333, 0.5003, 0.0576], ["Si", 0.4998, 0.8339, 0.0573], ["Si", 0.4989, 0.3337, 0.057], ["Si", 0.6664, 0.6673, 0.057], ["Si", 0.833, 0.0003, 0.0577], ["Si", 0.6656, 0.1664, 0.0574], ["Si", 0.8327, 0.5002, 0.0576], ["Si", 0.9996, 0.8338, 0.0569], ["Si", 0.9998, 0.3341, 0.0576], ["C", 0.1667, 0.5, 0.0719], ["C", 0.3333, 0.8333, 0.0719], ["C", 0.1667, 1.0, 0.0719], ["C", 0.3333, 0.3333, 0.0719], ["C", 0.5, 0.6667, 0.0719], ["C", 0.5, 0.1667, 0.0719], ["C", 0.6667, 0.5, 0.0719], ["C", 0.8333, 0.8333, 0.0719], ["C", 0.6667, 1.0, 0.0719], ["C", 0.8333, 0.3333, 0.0719], ["C", 0.0, 0.6667, 0.0719], ["C", 0.0, 0.1667, 0.0719], ["Si", 0.1667, 0.5, 0.1152], ["Si", 0.3333, 0.8333, 0.1152], ["Si", 0.1667, 1.0, 0.1152], ["Si", 0.3333, 0.3333, 0.1152], ["Si", 0.5, 0.6667, 0.1152], ["Si", 0.5, 0.1667, 0.1152], ["Si", 0.6667, 0.5, 0.1152], ["Si", 0.8333, 0.8333, 0.1152], ["Si", 0.6667, 1.0, 0.1152], ["Si", 0.8333, 0.3333, 0.1152], ["Si", 0.0, 0.6667, 0.1152], ["Si", 0.0, 0.1667, 0.1152], ["C", 0.1667, 0.6667, 0.1297], ["C", 0.3333, 0.0, 0.1297], ["C", 0.1667, 0.1667, 0.1297], ["C", 0.3333, 0.5, 0.1297], ["C", 0.5, 0.8333, 0.1297], ["C", 0.5, 0.3333, 0.1297], ["C", 0.6667, 0.6667, 0.1297], ["C", 0.8333, 0.0, 0.1297], ["C", 0.6667, 0.1667, 0.1297], ["C", 0.8333, 0.5, 0.1297], ["C", 0.0, 0.8333, 0.1297], ["C", 0.0, 0.3333, 0.1297], ["Si", 0.1667, 0.6667, 0.1729], ["Si", 0.3333, 0.0, 0.1729], ["Si", 0.1667, 0.1667, 0.1729], ["Si", 0.3333, 0.5, 0.1729], ["Si", 0.5, 0.8333, 0.1729], ["Si", 0.5, 0.3333, 0.1729], ["Si", 0.6667, 0.6667, 0.1729], ["Si", 0.8333, 0.0, 0.1729], ["Si", 0.6667, 0.1667, 0.1729], ["Si", 0.8333, 0.5, 0.1729], ["Si", 0.0, 0.8333, 0.1729], ["Si", 0.0, 0.3333, 0.1729], ["C", 1.0, 0.5, 0.1872], ["C", 0.1667, 0.8333, 0.1872], ["C", 0.0, 0.0, 0.1872], ["C", 0.1667, 0.3333, 0.1872], ["C", 0.3333, 0.6667, 0.1872], ["C", 0.3333, 0.1667, 0.1872], ["C", 0.5, 0.5, 0.1872], ["C", 0.6667, 0.8333, 0.1872], ["C", 0.5, 1.0, 0.1872], ["C", 0.6667, 0.3333, 0.1872], ["C", 0.8333, 0.6667, 0.1872], ["C", 0.8333, 0.1667, 0.1872], ["Si", 1.0, 0.5, 0.2305], ["Si", 0.1667, 0.8333, 0.2305], ["Si", 0.0, 0.0, 0.2305], ["Si", 0.1667, 0.3333, 0.2305], ["Si", 0.3333, 0.6667, 0.2305], ["Si", 0.3333, 0.1667, 0.2305], ["Si", 0.5, 0.5, 0.2305], ["Si", 0.6667, 0.8333, 0.2305], ["Si", 0.5, 1.0, 0.2305], ["Si", 0.6667, 0.3333, 0.2305], ["Si", 0.8333, 0.6667, 0.2305], ["Si", 0.8333, 0.1667, 0.2305], ["C", 0.1667, 0.6667, 0.2449], ["C", 0.3333, 0.0, 0.2449], ["C", 0.1667, 0.1667, 0.2449], ["C", 0.3333, 0.5, 0.2449], ["C", 0.5, 0.8333, 0.2449], ["C", 0.5, 0.3333, 0.2449], ["C", 0.6667, 0.6667, 0.2449], ["C", 0.8333, 0.0, 0.2449], ["C", 0.6667, 0.1667, 0.2449], ["C", 0.8333, 0.5, 0.2449], ["C", 0.0, 0.8333, 0.2449], ["C", 0.0, 0.3333, 0.2449], ["H", 0.1667, 0.6667, 0.2694], ["H", 0.3333, 0.0, 0.2694], ["H", 0.1667, 0.1667, 0.2694], ["H", 0.3333, 0.5, 0.2694], ["H", 0.5, 0.8333, 0.2694], ["H", 0.5, 0.3333, 0.2694], ["H", 0.6667, 0.6667, 0.2694], ["H", 0.8333, 0.0, 0.2694], ["H", 0.6667, 0.1667, 0.2694], ["H", 0.8333, 0.5, 0.2694], ["H", 0.0, 0.8333, 0.2694], ["H", 0.0, 0.3333, 0.2694], ["Hf", 0.2117, 0.9997, 0.7654], ["O", 0.9067, 0.5438, 0.8138], ["O", 0.6644, 0.3501, 0.6622], ["O", 0.1607, 0.8197, 0.6656], ["O", 0.6701, 0.8622, 0.9612], ["N", 0.301, 0.5452, 0.8317], ["O", 0.6706, 0.825, 0.6668], ["Nb", 0.2609, 0.3336, 0.8079], ["O", 0.5588, 0.5322, 0.8451], ["O", 0.9958, 0.4966, 0.6641], ["O", 0.1821, 0.9851, 0.9005], ["O", 0.9736, 0.6493, 0.9075], ["Nb", 0.0323, 0.0125, 0.8868], ["O", 0.031, 0.8711, 0.7865], ["Hf", 0.5036, 0.8405, 0.934], ["N", 0.3067, 0.8981, 0.7338], ["Hf", 0.515, 0.6635, 0.8102], ["O", 0.6562, 0.3433, 0.7813], ["O", 0.8387, 0.1782, 0.9634], ["O", 0.8566, 0.0234, 0.7952], ["Hf", 0.3175, 0.4689, 0.9338], ["O", 0.8246, 0.6565, 0.9621], ["O", 0.8505, 0.704, 0.8512], ["Hf", 0.7782, 0.4889, 0.9337], ["O", 0.4843, 0.51, 0.9615], ["O", 0.846, 0.8761, 0.9022], ["Hf", 0.1327, 0.6692, 0.9333], ["N", 0.8161, 0.3662, 0.9021], ["O", 0.8578, 0.1944, 0.6664], ["Hf", 0.7045, 0.4925, 0.813], ["O", 0.4746, 0.9915, 0.9613], ["Hf", 0.2569, 0.267, 0.6984], ["O", 0.1071, 0.5803, 0.7152], ["Nb", 0.0057, 0.6769, 0.6916], ["O", 0.3365, 0.1717, 0.6654], ["O", 0.8438, 0.1153, 0.8777], ["Hf", 0.8764, 0.8516, 0.8135], ["O", 0.0017, 0.8097, 0.7178], ["Hf", 0.4811, 0.3446, 0.874], ["O", 0.4223, 0.4669, 0.7866], ["Nb", 0.7288, 0.327, 0.7431], ["O", 0.0554, 0.1587, 0.9104], ["O", 0.4184, 0.6878, 0.7309], ["O", 0.1178, 0.6353, 0.856], ["Hf", 0.8989, 0.5217, 0.8676], ["O", 0.9359, 0.3626, 0.8469], ["O", 0.6721, 0.3665, 0.8511], ["O", 0.3327, 0.1509, 0.9602], ["O", 0.9899, 0.5142, 0.9621], ["O", 0.6496, 0.0182, 0.9143], ["Hf", 0.3117, 0.6682, 0.8696], ["O", 0.3275, 0.8411, 0.9131], ["O", 0.4127, 0.864, 0.8515], ["Hf", 0.6405, 0.4671, 0.6941], ["O", 0.4345, 0.4361, 0.7115], ["O", 0.2059, 0.5511, 0.909], ["O", 0.4922, 0.818, 0.7896], ["O", 0.6601, 0.3351, 0.963], ["Hf", 0.89, 0.1602, 0.8339], ["Hf", 0.3977, 0.0583, 0.6995], ["Hf", 0.6832, 0.7016, 0.8773], ["O", 0.3319, 0.6678, 0.9616], ["O", 0.3219, 0.2607, 0.8399], ["O", 0.1724, 0.8372, 0.9616], ["O", 0.485, 0.0015, 0.6657], ["O", 0.8965, 0.0012, 0.7306], ["O", 0.3479, 0.3676, 0.9007], ["Hf", 0.6901, 0.1814, 0.8822], ["O", 0.1172, 0.2966, 0.7234], ["Hf", 0.4955, 0.6507, 0.6933], ["Hf", 0.0881, 0.5123, 0.8161], ["N", 0.4825, 0.1653, 0.8986], ["O", 0.1615, 0.3364, 0.6652], ["Hf", 0.4896, 0.9698, 0.8143], ["N", 0.8477, 0.6596, 0.6669], ["O", 0.4975, 0.6991, 0.8999], ["O", 0.6576, 0.5212, 0.9005], ["O", 0.0056, 0.0348, 0.8441], ["Hf", 0.8531, 0.0541, 0.9331], ["Hf", 0.8575, 0.8636, 0.6981], ["O", 0.1822, 0.1751, 0.7764], ["O", 0.9692, 0.0014, 0.9617], ["Hf", 0.9888, 0.3442, 0.6962], ["O", 0.5194, 0.5123, 0.661], ["O", 0.3639, 0.0333, 0.7946], ["N", 0.8607, 0.2575, 0.7373], ["O", 0.9973, 0.9981, 0.6656], ["O", 0.8219, 0.5028, 0.7195], ["O", 0.3537, 0.6617, 0.6646], ["O", 0.176, 0.6515, 0.7803], ["Nb", 0.3517, 0.0405, 0.9275], ["Nb", 0.2626, 0.7091, 0.7425], ["O", 0.6807, 0.1201, 0.8316], ["O", 0.7088, 0.6725, 0.7934], ["O", 0.6817, 0.6723, 0.7117], ["O", 0.1687, 0.3418, 0.9626], ["O", 0.2478, 0.1036, 0.7218], ["Hf", 0.9768, 0.1652, 0.76], ["N", 0.5665, 0.2432, 0.7177], ["O", 0.6733, 0.813, 0.84], ["N", 0.0628, 0.3125, 0.8008]]}, "structure_after_r2scan": {"lattice_angstrom": [[9.228, 5.328, 0.0], [-9.228, 5.328, 0.0], [0.0, 0.0, 43.695]], "sites_fractional": [["Si", 0.9999, 0.4969, 0.6262], ["Si", 0.1677, 0.8303, 0.6273], ["Si", 0.0009, 0.9985, 0.6287], ["Si", 0.1675, 0.333, 0.6271], ["Si", 0.3376, 0.6651, 0.6278], ["Si", 0.3354, 0.1656, 0.627], ["Si", 0.5045, 0.5001, 0.6242], ["Si", 0.6693, 0.8327, 0.6287], ["Si", 0.5005, 0.9988, 0.6284], ["Si", 0.6678, 0.3335, 0.6257], ["Si", 0.8363, 0.6635, 0.6272], ["Si", 0.8371, 0.1694, 0.6291], ["C", 0.1693, 0.6649, 0.6135], ["C", 0.3337, 0.9983, 0.6134], ["C", 0.1676, 0.1656, 0.6139], ["C", 0.3346, 0.4982, 0.6126], ["C", 0.503, 0.8335, 0.6139], ["C", 0.4998, 0.3308, 0.6117], ["C", 0.6716, 0.6688, 0.6125], ["C", 0.8347, 0.0006, 0.6146], ["C", 0.6684, 0.1652, 0.6139], ["C", 0.8354, 0.4989, 0.6118], ["C", 0.0021, 0.8329, 0.6135], ["C", 0.0019, 0.3324, 0.6127], ["Si", 0.1673, 0.6664, 0.5698], ["Si", 0.3332, 0.9995, 0.5698], ["Si", 0.1666, 0.1663, 0.57], ["Si", 0.3329, 0.4995, 0.5694], ["Si", 0.5009, 0.8336, 0.5702], ["Si", 0.4994, 0.3324, 0.569], ["Si", 0.6682, 0.6678, 0.5694], ["Si", 0.8332, 0.0, 0.5704], ["Si", 0.6672, 0.1659, 0.5701], ["Si", 0.8337, 0.5, 0.5692], ["Si", 0.0002, 0.8332, 0.5699], ["Si", 0.0001, 0.3329, 0.5696], ["C", 0.1667, 0.5, 0.5553], ["C", 0.3333, 0.8333, 0.5553], ["C", 0.1667, 1.0, 0.5553], ["C", 0.3333, 0.3333, 0.5553], ["C", 0.5, 0.6667, 0.5553], ["C", 0.5, 0.1667, 0.5553], ["C", 0.6667, 0.5, 0.5553], ["C", 0.8333, 0.8333, 0.5553], ["C", 0.6667, 1.0, 0.5553], ["C", 0.8333, 0.3333, 0.5553], ["C", 0.0, 0.6667, 0.5553], ["C", 0.0, 0.1667, 0.5553], ["Si", 0.1667, 0.5, 0.5119], ["Si", 0.3333, 0.8333, 0.5119], ["Si", 0.1667, 1.0, 0.5119], ["Si", 0.3333, 0.3333, 0.5119], ["Si", 0.5, 0.6667, 0.5119], ["Si", 0.5, 0.1667, 0.5119], ["Si", 0.6667, 0.5, 0.5119], ["Si", 0.8333, 0.8333, 0.5119], ["Si", 0.6667, 1.0, 0.5119], ["Si", 0.8333, 0.3333, 0.5119], ["Si", 0.0, 0.6667, 0.5119], ["Si", 0.0, 0.1667, 0.5119], ["C", 0.1667, 0.6667, 0.4975], ["C", 0.3333, 0.0, 0.4975], ["C", 0.1667, 0.1667, 0.4975], ["C", 0.3333, 0.5, 0.4975], ["C", 0.5, 0.8333, 0.4975], ["C", 0.5, 0.3333, 0.4975], ["C", 0.6667, 0.6667, 0.4975], ["C", 0.8333, 0.0, 0.4975], ["C", 0.6667, 0.1667, 0.4975], ["C", 0.8333, 0.5, 0.4975], ["C", 0.0, 0.8333, 0.4975], ["C", 0.0, 0.3333, 0.4975], ["Si", 0.1667, 0.6667, 0.4543], ["Si", 0.3333, 0.0, 0.4543], ["Si", 0.1667, 0.1667, 0.4543], ["Si", 0.3333, 0.5, 0.4543], ["Si", 0.5, 0.8333, 0.4543], ["Si", 0.5, 0.3333, 0.4543], ["Si", 0.6667, 0.6667, 0.4543], ["Si", 0.8333, 0.0, 0.4543], ["Si", 0.6667, 0.1667, 0.4543], ["Si", 0.8333, 0.5, 0.4543], ["Si", 0.0, 0.8333, 0.4543], ["Si", 0.0, 0.3333, 0.4543], ["C", 1.0, 0.5, 0.44], ["C", 0.1667, 0.8333, 0.44], ["C", 0.0, 0.0, 0.44], ["C", 0.1667, 0.3333, 0.44], ["C", 0.3333, 0.6667, 0.44], ["C", 0.3333, 0.1667, 0.44], ["C", 0.5, 0.5, 0.44], ["C", 0.6667, 0.8333, 0.44], ["C", 0.5, 1.0, 0.44], ["C", 0.6667, 0.3333, 0.44], ["C", 0.8333, 0.6667, 0.44], ["C", 0.8333, 0.1667, 0.44], ["Si", 1.0, 0.5, 0.3967], ["Si", 0.1667, 0.8333, 0.3967], ["Si", 0.0, 0.0, 0.3967], ["Si", 0.1667, 0.3333, 0.3967], ["Si", 0.3333, 0.6667, 0.3967], ["Si", 0.3333, 0.1667, 0.3967], ["Si", 0.5, 0.5, 0.3967], ["Si", 0.6667, 0.8333, 0.3967], ["Si", 0.5, 1.0, 0.3967], ["Si", 0.6667, 0.3333, 0.3967], ["Si", 0.8333, 0.6667, 0.3967], ["Si", 0.8333, 0.1667, 0.3967], ["C", 0.1667, 0.6667, 0.3822], ["C", 0.3333, 0.0, 0.3822], ["C", 0.1667, 0.1667, 0.3822], ["C", 0.3333, 0.5, 0.3822], ["C", 0.5, 0.8333, 0.3822], ["C", 0.5, 0.3333, 0.3822], ["C", 0.6667, 0.6667, 0.3822], ["C", 0.8333, 0.0, 0.3822], ["C", 0.6667, 0.1667, 0.3822], ["C", 0.8333, 0.5, 0.3822], ["C", 0.0, 0.8333, 0.3822], ["C", 0.0, 0.3333, 0.3822], ["H", 0.1667, 0.6667, 0.3578], ["H", 0.3333, 0.0, 0.3578], ["H", 0.1667, 0.1667, 0.3578], ["H", 0.3333, 0.5, 0.3578], ["H", 0.5, 0.8333, 0.3578], ["H", 0.5, 0.3333, 0.3578], ["H", 0.6667, 0.6667, 0.3578], ["H", 0.8333, 0.0, 0.3578], ["H", 0.6667, 0.1667, 0.3578], ["H", 0.8333, 0.5, 0.3578], ["H", 0.0, 0.8333, 0.3578], ["H", 0.0, 0.3333, 0.3578], ["Si", 0.9951, 0.5002, 0.0005], ["Si", 0.1652, 0.8348, 0.9997], ["Si", 0.9941, 0.0002, 0.9986], ["Si", 0.164, 0.3329, 0.9999], ["Si", 0.3312, 0.6652, 0.0009], ["Si", 0.3308, 0.1645, 0.9988], ["Si", 0.498, 0.5024, 0.9994], ["Si", 0.669, 0.8381, 0.0003], ["Si", 0.4953, 0.0002, 0.9999], ["Si", 0.6631, 0.3326, 0.0005], ["Si", 0.8311, 0.6665, 0.9993], ["Si", 0.8325, 0.1685, 0.9999], ["C", 0.1648, 0.667, 0.014], ["C", 0.331, 0.0004, 0.0144], ["C", 0.1647, 0.1657, 0.013], ["C", 0.331, 0.4998, 0.0146], ["C", 0.4983, 0.834, 0.0138], ["C", 0.496, 0.3334, 0.0134], ["C", 0.6655, 0.6688, 0.0137], ["C", 0.832, 0.0024, 0.0151], ["C", 0.6635, 0.1655, 0.0139], ["C", 0.8301, 0.4996, 0.0149], ["C", 0.9984, 0.8346, 0.0132], ["C", 0.9987, 0.3351, 0.0141], ["Si", 0.1662, 0.6666, 0.0575], ["Si", 0.3329, 0.0003, 0.0575], ["Si", 0.1664, 0.1662, 0.0569], ["Si", 0.3329, 0.4998, 0.0576], ["Si", 0.4999, 0.8335, 0.0575], ["Si", 0.4988, 0.3332, 0.0571], ["Si", 0.6666, 0.667, 0.0572], ["Si", 0.8332, 0.0003, 0.0577], ["Si", 0.666, 0.1661, 0.0573], ["Si", 0.8328, 0.4999, 0.0577], ["Si", 0.9997, 0.8337, 0.0569], ["Si", 0.9998, 0.3336, 0.0574], ["C", 0.1667, 0.5, 0.0719], ["C", 0.3333, 0.8333, 0.0719], ["C", 0.1667, 1.0, 0.0719], ["C", 0.3333, 0.3333, 0.0719], ["C", 0.5, 0.6667, 0.0719], ["C", 0.5, 0.1667, 0.0719], ["C", 0.6667, 0.5, 0.0719], ["C", 0.8333, 0.8333, 0.0719], ["C", 0.6667, 1.0, 0.0719], ["C", 0.8333, 0.3333, 0.0719], ["C", 0.0, 0.6667, 0.0719], ["C", 0.0, 0.1667, 0.0719], ["Si", 0.1667, 0.5, 0.1152], ["Si", 0.3333, 0.8333, 0.1152], ["Si", 0.1667, 1.0, 0.1152], ["Si", 0.3333, 0.3333, 0.1152], ["Si", 0.5, 0.6667, 0.1152], ["Si", 0.5, 0.1667, 0.1152], ["Si", 0.6667, 0.5, 0.1152], ["Si", 0.8333, 0.8333, 0.1152], ["Si", 0.6667, 1.0, 0.1152], ["Si", 0.8333, 0.3333, 0.1152], ["Si", 0.0, 0.6667, 0.1152], ["Si", 0.0, 0.1667, 0.1152], ["C", 0.1667, 0.6667, 0.1297], ["C", 0.3333, 0.0, 0.1297], ["C", 0.1667, 0.1667, 0.1297], ["C", 0.3333, 0.5, 0.1297], ["C", 0.5, 0.8333, 0.1297], ["C", 0.5, 0.3333, 0.1297], ["C", 0.6667, 0.6667, 0.1297], ["C", 0.8333, 0.0, 0.1297], ["C", 0.6667, 0.1667, 0.1297], ["C", 0.8333, 0.5, 0.1297], ["C", 0.0, 0.8333, 0.1297], ["C", 0.0, 0.3333, 0.1297], ["Si", 0.1667, 0.6667, 0.1729], ["Si", 0.3333, 0.0, 0.1729], ["Si", 0.1667, 0.1667, 0.1729], ["Si", 0.3333, 0.5, 0.1729], ["Si", 0.5, 0.8333, 0.1729], ["Si", 0.5, 0.3333, 0.1729], ["Si", 0.6667, 0.6667, 0.1729], ["Si", 0.8333, 0.0, 0.1729], ["Si", 0.6667, 0.1667, 0.1729], ["Si", 0.8333, 0.5, 0.1729], ["Si", 0.0, 0.8333, 0.1729], ["Si", 0.0, 0.3333, 0.1729], ["C", 1.0, 0.5, 0.1872], ["C", 0.1667, 0.8333, 0.1872], ["C", 0.0, 0.0, 0.1872], ["C", 0.1667, 0.3333, 0.1872], ["C", 0.3333, 0.6667, 0.1872], ["C", 0.3333, 0.1667, 0.1872], ["C", 0.5, 0.5, 0.1872], ["C", 0.6667, 0.8333, 0.1872], ["C", 0.5, 1.0, 0.1872], ["C", 0.6667, 0.3333, 0.1872], ["C", 0.8333, 0.6667, 0.1872], ["C", 0.8333, 0.1667, 0.1872], ["Si", 1.0, 0.5, 0.2305], ["Si", 0.1667, 0.8333, 0.2305], ["Si", 0.0, 0.0, 0.2305], ["Si", 0.1667, 0.3333, 0.2305], ["Si", 0.3333, 0.6667, 0.2305], ["Si", 0.3333, 0.1667, 0.2305], ["Si", 0.5, 0.5, 0.2305], ["Si", 0.6667, 0.8333, 0.2305], ["Si", 0.5, 1.0, 0.2305], ["Si", 0.6667, 0.3333, 0.2305], ["Si", 0.8333, 0.6667, 0.2305], ["Si", 0.8333, 0.1667, 0.2305], ["C", 0.1667, 0.6667, 0.2449], ["C", 0.3333, 0.0, 0.2449], ["C", 0.1667, 0.1667, 0.2449], ["C", 0.3333, 0.5, 0.2449], ["C", 0.5, 0.8333, 0.2449], ["C", 0.5, 0.3333, 0.2449], ["C", 0.6667, 0.6667, 0.2449], ["C", 0.8333, 0.0, 0.2449], ["C", 0.6667, 0.1667, 0.2449], ["C", 0.8333, 0.5, 0.2449], ["C", 0.0, 0.8333, 0.2449], ["C", 0.0, 0.3333, 0.2449], ["H", 0.1667, 0.6667, 0.2694], ["H", 0.3333, 0.0, 0.2694], ["H", 0.1667, 0.1667, 0.2694], ["H", 0.3333, 0.5, 0.2694], ["H", 0.5, 0.8333, 0.2694], ["H", 0.5, 0.3333, 0.2694], ["H", 0.6667, 0.6667, 0.2694], ["H", 0.8333, 0.0, 0.2694], ["H", 0.6667, 0.1667, 0.2694], ["H", 0.8333, 0.5, 0.2694], ["H", 0.0, 0.8333, 0.2694], ["H", 0.0, 0.3333, 0.2694], ["Hf", 0.2224, 0.9961, 0.7661], ["O", 0.9055, 0.5492, 0.8194], ["O", 0.6632, 0.3463, 0.6622], ["O", 0.1608, 0.816, 0.6657], ["O", 0.6714, 0.8563, 0.9624], ["N", 0.3118, 0.5419, 0.8323], ["O", 0.6705, 0.8211, 0.6672], ["Nb", 0.2712, 0.3276, 0.809], ["O", 0.5758, 0.5285, 0.8463], ["O", 0.9961, 0.4926, 0.6641], ["O", 0.1841, 0.9599, 0.9014], ["O", 0.98, 0.644, 0.9083], ["Nb", 0.022, 0.9618, 0.886], ["O", 0.0464, 0.8698, 0.7887], ["Hf", 0.5131, 0.8399, 0.935], ["N", 0.3074, 0.887, 0.7339], ["Hf", 0.5259, 0.6565, 0.8109], ["O", 0.6713, 0.3291, 0.7821], ["O", 0.841, 0.1725, 0.9629], ["O", 0.8655, 0.0188, 0.7965], ["Hf", 0.3214, 0.4662, 0.9345], ["O", 0.8268, 0.6547, 0.9625], ["O", 0.8877, 0.7563, 0.8581], ["Hf", 0.7858, 0.4866, 0.9351], ["O", 0.4867, 0.5086, 0.9621], ["O", 0.832, 0.8649, 0.9064], ["Hf", 0.141, 0.6657, 0.9342], ["N", 0.8197, 0.3597, 0.903], ["O", 0.857, 0.1906, 0.6666], ["Hf", 0.7003, 0.4727, 0.8137], ["O", 0.4768, 0.9875, 0.9616], ["Hf", 0.2549, 0.2555, 0.6985], ["O", 0.1041, 0.5704, 0.7155], ["Nb", 0.0066, 0.6715, 0.6914], ["O", 0.3362, 0.1649, 0.6655], ["O", 0.853, 0.1215, 0.8803], ["Hf", 0.8899, 0.8518, 0.8148], ["O", 0.9985, 0.7983, 0.7186], ["Hf", 0.4869, 0.3386, 0.8761], ["O", 0.4417, 0.4557, 0.7889], ["Nb", 0.7323, 0.3164, 0.7425], ["O", 0.0582, 0.1204, 0.9072], ["O", 0.4125, 0.6692, 0.7313], ["O", 0.1274, 0.6291, 0.8572], ["Hf", 0.9072, 0.5134, 0.8694], ["O", 0.9464, 0.3597, 0.8475], ["O", 0.6733, 0.3506, 0.8523], ["O", 0.3332, 0.1463, 0.9606], ["O", 0.991, 0.5129, 0.9625], ["O", 0.6533, 0.0159, 0.915], ["Hf", 0.3221, 0.6701, 0.8709], ["O", 0.3348, 0.8334, 0.9135], ["O", 0.417, 0.864, 0.8515], ["Hf", 0.6387, 0.4585, 0.6946], ["O", 0.433, 0.4237, 0.7114], ["O", 0.21, 0.546, 0.9092], ["O", 0.5, 0.8086, 0.7899], ["O", 0.662, 0.3335, 0.9635], ["Hf", 0.9007, 0.1561, 0.8363], ["Hf", 0.3973, 0.0492, 0.6993], ["Hf", 0.685, 0.6988, 0.8793], ["O", 0.3322, 0.664, 0.962], ["O", 0.3314, 0.257, 0.8411], ["O", 0.1768, 0.8339, 0.962], ["O", 0.4871, 0.9975, 0.6656], ["O", 0.903, 0.992, 0.7321], ["O", 0.3549, 0.3636, 0.902], ["Hf", 0.6905, 0.177, 0.8827], ["O", 0.1185, 0.2885, 0.7238], ["Hf", 0.4953, 0.6442, 0.6929], ["Hf", 0.1007, 0.5077, 0.8177], ["N", 0.4842, 0.1596, 0.9], ["O", 0.1618, 0.3314, 0.6655], ["Hf", 0.5017, 0.9634, 0.8143], ["N", 0.849, 0.6572, 0.6672], ["O", 0.501, 0.6923, 0.901], ["O", 0.6671, 0.5184, 0.9009], ["O", 0.0119, 0.034, 0.8455], ["Hf", 0.8654, 0.0553, 0.9313], ["Hf", 0.8582, 0.8562, 0.6987], ["O", 0.1921, 0.1707, 0.7771], ["O", 0.975, 0.0031, 0.9619], ["Hf", 0.9927, 0.3388, 0.6961], ["O", 0.5178, 0.5067, 0.6614], ["O", 0.378, 0.029, 0.7941], ["N", 0.8652, 0.2485, 0.7374], ["O", 0.9972, 0.9938, 0.6663], ["O", 0.8218, 0.4931, 0.7192], ["O", 0.3534, 0.6582, 0.6649], ["O", 0.1734, 0.6385, 0.7805], ["Nb", 0.3525, 0.033, 0.9286], ["Nb", 0.2608, 0.6971, 0.7426], ["O", 0.6901, 0.1107, 0.8328], ["O", 0.7237, 0.6665, 0.7966], ["O", 0.6804, 0.6657, 0.7119], ["O", 0.1696, 0.3389, 0.9624], ["O", 0.2487, 0.094, 0.722], ["Hf", 0.9835, 0.1594, 0.7609], ["N", 0.5648, 0.2327, 0.7182], ["O", 0.6696, 0.8051, 0.8414], ["N", 0.0732, 0.3081, 0.8019]]}, "definitions": "The barrier for holes is the channel's valence edge less the insulator's, and that for electrons is the insulator's conduction edge less the channel's. By our own rule, the glass's valence edge passes over one filled level for every 20 anions, which in oxides usually puts it 0.2 to 0.7 eV under the highest, and with nitrogen can put it further. Its conduction edge passes over up to as many empty levels that are spread over fewer than ten atoms.", "run_times": ["r²SCAN and HSE06 on the channel's crystal (8 atoms): 8 s on 16 vCPUs (Intel Xeon).", "melt, quench and vibrations of the glass with PET-MAD, 6 runs (105 atoms): 1,844 to 2,011 s each on 4 vCPUs (AMD EPYC).", "r²SCAN relaxation of the glass in the DFT code, 6 runs (105 atoms): 207 to 831 s each on 16 vCPUs (AMD EPYC, Intel Xeon).", "levels of the glass in the DFT code, once with HSE06 and twice with dielectric-dependent PBE0, 6 runs (105 atoms): 515 to 968 s each on 16 vCPUs (AMD EPYC, Intel Xeon).", "melt and quench of the insulator on the channel with PET-MAD, 10 runs (269 atoms): 664 to 19,338 s each on 16 vCPUs (AMD EPYC, Intel Xeon).", "r²SCAN relaxation of the stack in the DFT code, 10 runs (365 atoms): 257 to 823 s each on 16 vCPUs (AMD EPYC, Intel Xeon)."]}